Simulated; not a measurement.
{"series": "Ions by the loss of OH2 from MMe2(OH2), in the gas", "what_changes": "the central atom, M", "about": "These values are gathered from the members' own records, and the series may have further members that aren't given here. A pair of members is compared in the methods that have both. The methods disagree on it if two put it in opposite orders, each by more than any stated margin, and it's otherwise too close to tell if one is within that margin. Signs are counted likewise. A percentage is null where the mean size is within the margin. Agreement between methods doesn't show that they're right.", "quantities": [{"quantity": "the threshold at 0 K of dissociative ionisation, in eV", "methods_and_checks": ["A threshold is the least energy that an electron has to bring for the parts at rest, with no barrier or resonance calculated, and a negative one means that the step gives out energy. Single points in PySCF, in a triple-zeta basis with diffuse functions (quadruple zeta for CCSD(T)), on ωB97X-D3(BJ) structures, with a shared spin–orbit shift and, unless the value is vertical, zero-point energy. A member may never have been made. Each ion has the lowest form that any start reached. Other isomers weren't searched for, and may lie lower. The check that follows covers only the members that are marked as within it. On 16 measured thresholds of dissociative ionisation (of halomethanes, three hydrides and three carbonyls), ωB97M-V is off by a mean of 0.25 eV (2.1%), which passes the limit of 3% that was set beforehand, as do its trends."], "members": [{"member": "e⁻ + BMe2(OH2) → BMe2⁺ + H2O + 2 e⁻", "ωB97M-V": 6.06, "PBE0-D3(BJ)": 6.3, "r²SCAN-D4": 6.34, "B2GP-PLYP-D3(BJ)": 6.14, "CCSD(T)": 6.25}, {"member": "e⁻ + AlMe2(OH2) → AlMe2⁺ + H2O + 2 e⁻", "ωB97M-V": 6.49, "PBE0-D3(BJ)": 6.71, "r²SCAN-D4": 6.82, "B2GP-PLYP-D3(BJ)": 6.59, "CCSD(T)": 6.7}, {"member": "e⁻ + GaMe2(OH2) → GaMe2⁺ + H2O + 2 e⁻", "ωB97M-V": 6.18, "PBE0-D3(BJ)": 6.19, "r²SCAN-D4": 6.34, "B2GP-PLYP-D3(BJ)": 6.16, "CCSD(T)": 6.25}, {"member": "e⁻ + InMe2(OH2) → InMe2⁺ + H2O + 2 e⁻", "ωB97M-V": 6.12, "PBE0-D3(BJ)": 6.08, "r²SCAN-D4": 6.22, "B2GP-PLYP-D3(BJ)": 6.06, "CCSD(T)": 6.14}], "agreement": {"margin": 0.05, "all methods": {"on_each_member's_sign": {"agree": 4, "disagree": 0}, "on_each_pair's_order": {"agree": 4, "disagree": 2}}, "PBE0-D3(BJ) against ωB97M-V": {"on_each_member's_sign": {"agree": 4, "disagree": 0}, "on_each_pair's_order": {"agree": 4, "disagree": 2}, "mean_difference": 0.108, "mean_absolute_difference_as_percent_of_the_mean_size": 2.1, "mean_absolute_difference_in_changes_between_members_as_percent_of_their_mean_size": 77.8}, "r²SCAN-D4 against ωB97M-V": {"on_each_member's_sign": {"agree": 4, "disagree": 0}, "on_each_pair's_order": {"agree": 4, "disagree": 1, "too_close_to_tell": 1}, "mean_difference": 0.218, "mean_absolute_difference_as_percent_of_the_mean_size": 3.5, "mean_absolute_difference_in_changes_between_members_as_percent_of_their_mean_size": 60.0}, "B2GP-PLYP-D3(BJ) against ωB97M-V": {"on_each_member's_sign": {"agree": 4, "disagree": 0}, "on_each_pair's_order": {"agree": 4, "disagree": 1, "too_close_to_tell": 1}, "mean_difference": 0.025, "mean_absolute_difference_as_percent_of_the_mean_size": 1.0, "mean_absolute_difference_in_changes_between_members_as_percent_of_their_mean_size": 43.0}, "CCSD(T) against ωB97M-V": {"on_each_member's_sign": {"agree": 4, "disagree": 0}, "on_each_pair's_order": {"agree": 4, "disagree": 1, "too_close_to_tell": 1}, "mean_difference": 0.123, "mean_absolute_difference_as_percent_of_the_mean_size": 2.0, "mean_absolute_difference_in_changes_between_members_as_percent_of_their_mean_size": 51.1}}}, {"quantity": "the threshold at 0 K of dissociative attachment, with the electron on what remains, in eV", "methods_and_checks": ["A threshold is the least energy that an electron has to bring for the parts at rest, with no barrier or resonance calculated, and a negative one means that the step gives out energy. Single points in PySCF, in a triple-zeta basis with diffuse functions (quadruple zeta for CCSD(T)), on ωB97X-D3(BJ) structures, with a shared spin–orbit shift and, unless the value is vertical, zero-point energy. A member may never have been made. Each ion has the lowest form that any start reached. Other isomers weren't searched for, and may lie lower. Thresholds of attachment aren't checked against measurements."], "members": [{"member": "e⁻ + BMe2(OH2) → BMe2⁻ + H2O", "ωB97M-V": 0.13, "PBE0-D3(BJ)": 0.34, "r²SCAN-D4": 0.39, "B2GP-PLYP-D3(BJ)": 0.19, "CCSD(T)": 0.02}, {"member": "e⁻ + AlMe2(OH2) → AlMe2⁻ + H2O", "ωB97M-V": -0.43, "PBE0-D3(BJ)": -0.26, "r²SCAN-D4": -0.16, "B2GP-PLYP-D3(BJ)": -0.32, "CCSD(T)": -0.46}, {"member": "e⁻ + GaMe2(OH2) → GaMe2⁻ + H2O", "ωB97M-V": -0.69, "PBE0-D3(BJ)": -0.6, "r²SCAN-D4": -0.55, "B2GP-PLYP-D3(BJ)": -0.65, "CCSD(T)": -0.76}, {"member": "e⁻ + InMe2(OH2) → InMe2⁻ + H2O", "ωB97M-V": -0.93, "PBE0-D3(BJ)": -0.89, "r²SCAN-D4": -0.84, "B2GP-PLYP-D3(BJ)": -0.96, "CCSD(T)": -1.03}], "agreement": {"margin": 0.05, "all methods": {"on_each_member's_sign": {"agree": 3, "disagree": 0, "too_close_to_tell": 1}, "on_each_pair's_order": {"agree": 6, "disagree": 0}}, "PBE0-D3(BJ) against ωB97M-V": {"on_each_member's_sign": {"agree": 4, "disagree": 0}, "on_each_pair's_order": {"agree": 6, "disagree": 0}, "mean_difference": 0.128, "mean_absolute_difference_as_percent_of_the_mean_size": 23.4, "mean_absolute_difference_in_changes_between_members_as_percent_of_their_mean_size": 17.2}, "r²SCAN-D4 against ωB97M-V": {"on_each_member's_sign": {"agree": 4, "disagree": 0}, "on_each_pair's_order": {"agree": 6, "disagree": 0}, "mean_difference": 0.19, "mean_absolute_difference_as_percent_of_the_mean_size": 34.9, "mean_absolute_difference_in_changes_between_members_as_percent_of_their_mean_size": 19.2}, "B2GP-PLYP-D3(BJ) against ωB97M-V": {"on_each_member's_sign": {"agree": 4, "disagree": 0}, "on_each_pair's_order": {"agree": 6, "disagree": 0}, "mean_difference": 0.045, "mean_absolute_difference_as_percent_of_the_mean_size": 11.0, "mean_absolute_difference_in_changes_between_members_as_percent_of_their_mean_size": 12.8}, "CCSD(T) against ωB97M-V": {"on_each_member's_sign": {"agree": 3, "disagree": 0, "too_close_to_tell": 1}, "on_each_pair's_order": {"agree": 6, "disagree": 0}, "mean_difference": -0.0775, "mean_absolute_difference_as_percent_of_the_mean_size": 14.2, "mean_absolute_difference_in_changes_between_members_as_percent_of_their_mean_size": 7.8}}}]}